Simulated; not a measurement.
{"formula": "TiFeIr4Zn2", "space_group": "P4/mmm", "property": "magnetic moments under pressure", "method": {"name": "r²SCAN, from cells of slightly less and more volume with the shape and atoms relaxed, at 0 K", "program": "dft", "known_error": "In our tests of r²SCAN on three strongly magnetic metals, the net moment's fall with pressure was within 12% of the measured one in two of them, but three times too small in YFe₂, and in 29 crystals whose d ln m/d ln V was 1 or more, another meta-GGA found no magnetic order in half, and typically differed by a factor of two in the rest."}, "notes": ["The values leave out spin–orbit coupling.", "The remaining notes are on the crystal's structure and ground state.", "r²SCAN can give a metal moments that are too large, or that the real one lacks, and can choose the wrong order."], "values": {"log_moment_slope_with_log_volume": 0.44, "hydrostatic_bulk_modulus_GPa": 249}, "structure": {"cell": {"a": 4.266, "c": 6.045}, "sites": [["Ti", "1a", 0, 0, 0], ["Fe", "1d", 0.5, 0.5, 0.5], ["Ir", "4i", 0, 0.5, 0.2541], ["Zn", "1b", 0, 0, 0.5], ["Zn", "1c", 0.5, 0.5, 0]], "relaxed_in": "r²SCAN", "starting_structure": "a calculated one from the Open Quantum Materials Database"}, "ground_state": {"method": "r²SCAN", "program": "dft", "energy_above_hull_meV_per_atom": 0, "magnetic_order": "ferromagnetic"}, "notes_on_the_results": {"notes": ["With 2% less and more volume (steps of 0.02 in ln V), and the shape and atoms relaxed, in the same magnetic order, the pressure changes by +5.21 and −4.73 GPa, which is a bulk modulus of 249 GPa. Each 1% of volume changes a by 0.33% and c by 0.35%.", "The integral of the spin density's size, which is 0.62 μB per atom, changes by −0.87% when squeezed and by +0.89% when stretched, so d ln m/d ln V is 0.44. The net moment changes by −0.010 and +0.010 μB per formula unit."]}, "run_times": {"this_property": ["r²SCAN relaxation in a fixed cell, 5 runs (8 atoms, 768 k-points, spin-polarised): from 8 s (2 steps) to 11 s (3 steps) on 16 vCPUs (AMD EPYC), summing to 49 s."]}}